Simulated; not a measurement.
{"formula": "Cs3AgSi4", "space_group": "Pmmn", "property": "electric field gradients and quadrupole couplings", "method": {"name": "r²SCAN", "program": "dft", "known_error": "In our tests on 74 crystals, 83 quadrupole couplings of various elements lay typically 10% from the measured ones, and within 25% four times in five, though small ones can be far off."}, "notes": ["The gradients are for atoms at rest. Vzz is the tensor's principal value of largest size. A coupling is the size of eQVzz/h, for the isotope's tabulated quadrupole moment Q (Stone, IAEA, INDC(NDS)-0833, 2021). A site's number counts its element's sites in the structure's order.", "The remaining notes are on the crystal's structure and ground state.", "In an intermetallic compound, boride, carbide or silicide of a transition metal, the gap in r²SCAN can be too wide as well as too narrow."], "caution": "Some of these results are doubtful; see the notes after them.", "values": {"sites": {"Cs1": {"Vzz_1e21_V_per_m2": 14.3, "asymmetry": 0.54, "Vzz_axis": "along b", "isotope": "133Cs", "quadrupole_coupling_size_MHz": 1.19, "highest_NQR_line_MHz": 0.247}, "Cs2": {"Vzz_1e21_V_per_m2": -7.42, "asymmetry": 0.14, "Vzz_axis": "towards a neighbouring Ag", "isotope": "133Cs", "quadrupole_coupling_size_MHz": 0.615, "highest_NQR_line_MHz": 0.132}, "Ag": {"Vzz_1e21_V_per_m2": -20.2, "asymmetry": 0.08}, "Si1": {"Vzz_1e21_V_per_m2": 1.74, "asymmetry": 0.89}, "Si2": {"Vzz_1e21_V_per_m2": -1.36, "asymmetry": 0.98}}}, "structure": {"origin_choice": 2, "cell": {"a": 7.22, "b": 12.993, "c": 6.095}, "sites": [["Cs", "2a", 0.25, 0.25, 0.0684], ["Cs", "4e", 0.25, 0.0188, 0.6529], ["Ag", "2b", 0.25, 0.75, 0.7999], ["Si", "4e", 0.25, 0.6521, 0.1688], ["Si", "4f", 0.5756, 0.25, 0.5718]], "relaxed_in": "r²SCAN", "starting_structure": "a guess, made by putting other elements into another crystal's structure, and relaxing or resizing it with learned potentials"}, "ground_state": {"method": "r²SCAN", "program": "dft", "energy_above_hull_meV_per_atom": 0, "magnetic_order": "none"}, "notes_on_the_results": {"notes": ["Where the asymmetry is near 1, Vzz's sign and axis say little."]}, "run_times": {"this_property": ["r²SCAN single point with electric field gradients (16 atoms, 90 k-points): 12 s on 4 vCPUs (AMD EPYC)."]}}